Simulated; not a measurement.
{"material": "HfO2 with In on 6.25% of the cation sites and compensating vacancies on 1.56% of the O sites, as a (111) film at 0% biaxial strain", "series": ["HfO2 with 2 X on cation sites and 1 anion vacancy, in a cell of 32 formula units, as a (111) film at 0% strain: the element X changes", "Fluorite oxides with 2 In on cation sites and 1 anion vacancy, in a cell of 32 formula units, as a (111) film at 0% strain: the host changes", "HfO2 with 2 In on cation sites and 1 anion vacancy, in a cell of 32 formula units, as a (111) film: the strain changes"], "method": "Plane-wave PAW DFT in our DFT code, with static nuclei, in a neutral periodic cell of 32 formula units, Hf30In2O63. Structures were searched with the learned potential PET-MAD, which also proposed the steps, and relaxed on r²SCAN+rVV10's forces at the k-point (¼, ¼, ¼). Values in r²SCAN, PBEsol and LDA are each relaxed again in that functional, on its own lattice, and HSE06's are single points on the r²SCAN+rVV10 structures. Energies, gaps and charges are taken on four k-points that include Γ, after a search for lower electronic states, which also tries spin in the main method, and in the others if the gap is narrow. A gap is between the last filled and the first empty level there, a defect's included. The smooth cutoff is centred at 570 eV, or 510 eV in HSE06. The film is a bulk cell with no surfaces, whose plane is held at this strain from the same composition's stress-free polar phase (positive is tensile). It can stretch and shear out of that plane. The polar phase's long axis is a, its polar and spacer layers alternate along b, and its polar axis is c. Space groups are those of the pure oxides. Each phase was tested for a plateau by relaxing its atoms further, towards 0.001 eV/Å, and then its cell if they moved, and any fall of over 0.5 meV per formula unit was kept. The cations are in one fixed quasi-random arrangement. Coordinations are Hoppe's effective ones, with their weighted bond lengths. PET-MAD tried each compensating vacancy or guest anion on each site in turn, separately in each stress-free phase. The search for the tetragonal phase leans against forms in which Hf and Zr lose their eighth bond, and of two searches for a sevenfold phase, one that keeps it whole is preferred to one that half collapses. Each rival phase is clamped to the same plane, in the lowest of the orientations that fit it best. The polar phase has the film's named orientation, and is listed again in its own lowest one, which is the fair match for its rivals. Lattices are in the first one's axes. The orientations that are tried follow the pure phase's shape and symmetry, so with dopants or vacancies an untried one can lie lower. The other methods keep the main one's orientations, which needn't be their lowest, as the functionals differ in how far they favour a denser one. A phase that wasn't found may last in an orientation that fits less well. Two cells' levels are lined up by the mean electrostatic potential at their O atoms. There is no vibrational, surface or interface energy.", "known_errors": ["The checks against measurements give mean differences, for r²SCAN+rVV10 unless another method is named. Our marks were set beforehand. A value's is in brackets, and changes between compositions or stresses have to be within 50% of their size, with 80% going the right way.", "The polar phase's lattice constants, against measured ones of HfO2 with Ce, Y or Zr and of ZrO2: 0.6% off on 16 values (mark 1%). This met our marks.", "The HSE06 gap, against a film of Hf0.5Zr0.5O2: 6% too high on 1 value (mark 10%). This met our marks.", "The tetragonal phase's energy over the monoclinic's at 0 K, against the heats of that change in hot HfO2 and ZrO2: 28% too high on 2 values (mark 30%); the change is 98% off. This missed our marks.", "Whether the dopants with which one lab found a high remanent polarisation (Y, La, Sr, Ba, Nd, Sm and Er) favour polar over monoclinic HfO2, at 6.25%, more than those with a low one (Al, Ga, In, Mg, Co and Ni): 42 of 42 pairs go the right way. This met our marks. The order within either group wasn't tested.", "Which way HfO2's phases move with more Y, Sr, Ba, Mg or Ce, against experiment: 5 of 6 go the right way. This met our marks. The wrong one is Mg's.", "Other dopants weren't checked, nor the effects of vacancies or strain.", "VASP's r²SCAN+rVV10 differs by 6% on 23 energies (of 36 meV per formula unit on average).", "In undoped crystals, on 33 energies (of 47 meV per formula unit on average), the differences from the RPA are 6% for r²SCAN+rVV10, 33% for r²SCAN, 13% for PBEsol, 35% for LDA and 50% for HSE06.", "A doped cell's stress-free phases are searched twice, the second time harder. So a lower form may remain.", "Another quasi-random arrangement of the dopants changed 84 energies between phases by 24% on average, and 28 meV per formula unit at most."], "doubts": ["Some of these results are doubtful; see the notes after them."], "energy_over_the_polar_phase_meV_per_formula_unit": {"monoclinic (P2₁/c)": {"r²SCAN+rVV10": 39.5, "r²SCAN": 18.7, "PBEsol": 29.3, "LDA": 50.2, "HSE06": 4.3, "methods_agree_on_the_sign": "yes"}, "antipolar orthorhombic (Pbca)": {"r²SCAN+rVV10": -15.8, "r²SCAN": -11.9, "PBEsol": -11.5, "LDA": -12.9, "HSE06": -7.9, "methods_agree_on_the_sign": "yes"}, "tetragonal (P4₂/nmc)": {"r²SCAN+rVV10": 50.4, "r²SCAN": 50.3, "PBEsol": 44.5, "LDA": 40.7, "HSE06": 46.2, "methods_agree_on_the_sign": "yes"}, "best-oriented polar": {"r²SCAN+rVV10": 0.0, "r²SCAN": 0.0, "PBEsol": 0.0, "LDA": 0.0, "HSE06": 0.0, "methods_agree_on_the_sign": "too close to tell"}}, "lowest_of_these": {"r²SCAN+rVV10": "antipolar", "r²SCAN": "antipolar", "PBEsol": "antipolar", "LDA": "antipolar", "HSE06": "antipolar"}, "changes": {"from": "HfO2 with In on 6.25% of the cation sites and compensating vacancies on 1.56% of the O sites, stress-free", "the monoclinic (P2₁/c) phase's energy over that of the polar phase in the film's named orientation, in meV per formula unit": {"r²SCAN+rVV10": 82.1, "r²SCAN": 77.9, "PBEsol": 86.3, "LDA": 96.4, "HSE06": 71.9, "methods_agree_on_the_sign": "yes"}, "the antipolar orthorhombic (Pbca) phase's energy over that of the polar phase in the film's named orientation, in meV per formula unit": {"r²SCAN+rVV10": -0.3, "r²SCAN": -0.3, "PBEsol": -0.2, "LDA": -0.3, "HSE06": -0.5, "methods_agree_on_the_sign": "too close to tell"}, "the tetragonal (P4₂/nmc) phase's energy over that of the polar phase in the film's named orientation, in meV per formula unit": {"r²SCAN+rVV10": 0.6, "r²SCAN": 0.5, "PBEsol": 0.7, "LDA": 0.8, "HSE06": 1.3, "methods_agree_on_the_sign": "too close to tell", "note": "In the other case the tetragonal cell has lost many of its eighth bonds."}, "the polar phase's gap, in eV": {"r²SCAN+rVV10": 0.0, "r²SCAN": 0.0, "PBEsol": 0.01, "LDA": 0.01, "HSE06": 0.0, "methods_agree_on_the_sign": "too close to tell"}, "the polar phase's last filled and first empty levels, in eV": {"HSE06": [0.0, 0.0]}}, "phases": {"polar orthorhombic (Pca2₁)": {"search": "PET-MAD relaxed 17 starts, of which 17 kept this phase, and r²SCAN+rVV10 refined 1.", "r²SCAN+rVV10": {"a_b_c_A": [5.239, 5.028, 5.059], "volume_per_cation_site_A3": 33.31, "by_element": {"In": {"coordination": 6.1, "bond_A": 2.18, "bader_charge_e": 2.0}, "Hf": {"coordination": 6.7, "bond_A": 2.129, "bader_charge_e": 2.73}, "O": {"coordination": 3.4, "bond_A": 2.131, "bader_charge_e": -1.36}}, "mean_anion_shifts_from_fluorite_A": {"tetragonal_along_a": 0.338, "polar_along_c": 0.268, "antipolar_along_c": 0.27}, "mean_stress_in_the_plane_GPa": 0.2, "rms_shift_from_the_pure_phase_A": 0.09}, "r²SCAN": {"a_b_c_A": [5.255, 5.04, 5.074]}, "PBEsol": {"a_b_c_A": [5.238, 5.028, 5.058]}, "LDA": {"a_b_c_A": [5.191, 4.987, 5.013]}, "gap_eV": {"r²SCAN+rVV10": 3.94, "r²SCAN": 4.01, "PBEsol": 3.5, "LDA": 3.49, "HSE06": 5.07}, "lowest_sites_found": [{"what": "anion vacancy", "bonded_sites": ["Hf", "Hf", "In"], "nearest_dopant_A": 2.2}]}, "monoclinic (P2₁/c)": {"search": "PET-MAD relaxed 18 starts, of which 18 kept this phase, and r²SCAN+rVV10 refined 2.", "r²SCAN+rVV10": {"a_b_c_A": [5.053, 5.166, 5.389], "angles_deg": [85.0, 88.4, 90.5], "volume_per_cation_site_A3": 35.02, "by_element": {"In": {"coordination": 5.4, "bond_A": 2.141, "bader_charge_e": 1.99}, "Hf": {"coordination": 6.2, "bond_A": 2.112, "bader_charge_e": 2.73}, "O": {"coordination": 3.2, "bond_A": 2.117, "bader_charge_e": -1.36}}, "mean_stress_in_the_plane_GPa": 2.7}, "r²SCAN": {"a_b_c_A": [5.063, 5.179, 5.41], "angles_deg": [85.0, 88.3, 90.5]}, "PBEsol": {"a_b_c_A": [5.055, 5.165, 5.39], "angles_deg": [85.0, 88.3, 90.4]}, "LDA": {"a_b_c_A": [5.015, 5.124, 5.334], "angles_deg": [85.1, 88.3, 90.4]}, "gap_eV": {"r²SCAN+rVV10": 3.98, "r²SCAN": 4.04, "PBEsol": 3.5, "LDA": 3.5, "HSE06": 5.11}, "last_filled_and_first_empty_levels'_shifts_from_the_polar_phase_eV": {"HSE06": [-0.09, -0.06]}, "lowest_sites_found": [{"what": "anion vacancy", "bonded_sites": ["Hf", "Hf", "In"], "nearest_dopant_A": 2.1}]}, "antipolar orthorhombic (Pbca)": {"search": "PET-MAD relaxed 22 starts, of which 22 kept this phase, and r²SCAN+rVV10 refined 3.", "r²SCAN+rVV10": {"a_b_c_A": [5.228, 5.014, 5.047], "angles_deg": [90.3, 90.2, 90.2], "volume_per_cation_site_A3": 33.07, "by_element": {"In": {"coordination": 6.4, "bond_A": 2.183, "bader_charge_e": 2.02}, "Hf": {"coordination": 6.7, "bond_A": 2.13, "bader_charge_e": 2.73}, "O": {"coordination": 3.4, "bond_A": 2.132, "bader_charge_e": -1.36}}, "mean_stress_in_the_plane_GPa": 0.3}, "r²SCAN": {"a_b_c_A": [5.24, 5.028, 5.062], "angles_deg": [90.3, 90.3, 90.2]}, "PBEsol": {"a_b_c_A": [5.227, 5.014, 5.046], "angles_deg": [90.3, 90.2, 90.2]}, "LDA": {"a_b_c_A": [5.184, 4.972, 5.002], "angles_deg": [90.4, 90.2, 90.2]}, "gap_eV": {"r²SCAN+rVV10": 4.19, "r²SCAN": 4.26, "PBEsol": 3.71, "LDA": 3.7, "HSE06": 5.29}, "last_filled_and_first_empty_levels'_shifts_from_the_polar_phase_eV": {"HSE06": [-0.11, 0.11]}, "lowest_sites_found": [{"what": "anion vacancy", "bonded_sites": ["Hf", "Hf", "Hf", "In"], "nearest_dopant_A": 2.2}]}, "tetragonal (P4₂/nmc)": {"search": "PET-MAD relaxed 19 starts, of which 19 kept this phase, and r²SCAN+rVV10 refined 3.", "r²SCAN+rVV10": {"a_b_c_A": [5.184, 5.052, 5.072], "angles_deg": [89.6, 90.4, 90.3], "volume_per_cation_site_A3": 33.2, "by_element": {"In": {"coordination": 6.1, "bond_A": 2.186, "bader_charge_e": 2.0}, "Hf": {"coordination": 6.7, "bond_A": 2.135, "bader_charge_e": 2.73}, "O": {"coordination": 3.4, "bond_A": 2.137, "bader_charge_e": -1.36}}, "mean_stress_in_the_plane_GPa": -0.5, "rms_shift_from_the_pure_phase_A": 0.28, "share_of_Hf_and_Zr_with_eight_bonds_of_those_that_vacancies_allow": 0.53}, "r²SCAN": {"a_b_c_A": [5.206, 5.064, 5.086], "angles_deg": [89.6, 90.4, 90.2]}, "PBEsol": {"a_b_c_A": [5.18, 5.052, 5.073], "angles_deg": [89.6, 90.4, 90.3]}, "LDA": {"a_b_c_A": [5.125, 5.01, 5.03], "angles_deg": [89.6, 90.5, 90.4]}, "gap_eV": {"r²SCAN+rVV10": 4.05, "r²SCAN": 4.07, "PBEsol": 3.51, "LDA": 3.55, "HSE06": 5.14}, "last_filled_and_first_empty_levels'_shifts_from_the_polar_phase_eV": {"HSE06": [-0.02, 0.05]}, "lowest_sites_found": [{"what": "anion vacancy", "bonded_sites": ["Hf", "Hf", "Hf", "In"], "nearest_dopant_A": 2.1}]}, "non-polar orthorhombic (Pbcn)": {"search": "PET-MAD relaxed 2 starts, of which 0 kept this phase, and r²SCAN+rVV10 refined 1.", "not_found": "In r²SCAN+rVV10 it relaxed to a structure nearer to the polar phase. It ended 0.33 Å rms from the pure polar phase, with 8 atoms over 0.7 Å from its sites, and 40% of the way to the monoclinic phase. That end lies at +46.3 meV per formula unit from the polar phase."}, "best-oriented polar": {"search": "PET-MAD relaxed 22 starts, of which 22 kept this phase, and r²SCAN+rVV10 refined 3.", "r²SCAN+rVV10": {"a_b_c_A": [5.239, 5.028, 5.059], "volume_per_cation_site_A3": 33.31, "by_element": {"In": {"coordination": 6.1, "bond_A": 2.18, "bader_charge_e": 2.0}, "Hf": {"coordination": 6.7, "bond_A": 2.129, "bader_charge_e": 2.73}, "O": {"coordination": 3.4, "bond_A": 2.131, "bader_charge_e": -1.36}}, "mean_stress_in_the_plane_GPa": 0.2}, "r²SCAN": {"a_b_c_A": [5.255, 5.04, 5.074]}, "PBEsol": {"a_b_c_A": [5.238, 5.028, 5.058]}, "LDA": {"a_b_c_A": [5.191, 4.987, 5.013]}, "gap_eV": {"r²SCAN+rVV10": 3.94, "r²SCAN": 4.01, "PBEsol": 3.5, "LDA": 3.49, "HSE06": 5.07}, "last_filled_and_first_empty_levels'_shifts_from_the_polar_phase_eV": {"HSE06": [0.0, 0.0]}}}, "r²SCAN+rVV10_structure_of_the_polar_phase": {"cell_A": [[10.478, -0.001, -0.007], [0.014, 10.055, -0.007], [0.014, -0.001, 10.118]], "fractional_positions": {"In": "0.0108 0.0119 0.9870; 0.2348 0.5029 0.2553", "Hf": "0.0165 0.0091 0.4982; 0.9848 0.2396 0.2484; 0.9831 0.2417 0.7496; 0.0174 0.5087 0.9992; 0.0165 0.5040 0.5059; 0.9739 0.7206 0.2585; 0.9848 0.7424 0.7492; 0.2515 0.0175 0.2577; 0.2341 0.0100 0.7513; 0.2661 0.2411 0.0021; 0.2682 0.2440 0.5048; 0.2340 0.5093 0.7505; 0.2626 0.7414 0.9990; 0.2639 0.7403 0.4974; 0.5174 0.0078 0.9983; 0.5193 0.0090 0.5011; 0.4870 0.2446 0.2503; 0.4841 0.2425 0.7521; 0.5139 0.5127 0.9973; 0.5152 0.5107 0.4995; 0.4816 0.7414 0.2481; 0.4819 0.7427 0.7488; 0.7358 0.0096 0.2469; 0.7340 0.0099 0.7487; 0.7653 0.2435 0.9996; 0.7674 0.2416 0.4980; 0.7284 0.5059 0.2479; 0.7332 0.5092 0.7496; 0.7680 0.7415 0.9979; 0.7646 0.7429 0.5019", "O": "0.1335 0.1175 0.1290; 0.1213 0.1464 0.3752; 0.1333 0.1433 0.6236; 0.1212 0.1547 0.8720; 0.0651 0.4067 0.1752; 0.1834 0.4099 0.4477; 0.0644 0.4127 0.6873; 0.1863 0.4133 0.9350; 0.1165 0.6672 0.1234; 0.1130 0.6402 0.3800; 0.1341 0.6456 0.6263; 0.1170 0.6424 0.8736; 0.1743 0.9036 0.4108; 0.0677 0.9096 0.6743; 0.1826 0.9071 0.9244; 0.3907 0.1046 0.1271; 0.3732 0.1087 0.3795; 0.3856 0.1057 0.6273; 0.3671 0.1050 0.8776; 0.3142 0.3266 0.1847; 0.4349 0.3414 0.4314; 0.3158 0.3384 0.6852; 0.4322 0.3401 0.9329; 0.3828 0.6107 0.1212; 0.3686 0.6094 0.3756; 0.3822 0.6064 0.6240; 0.3668 0.6064 0.8727; 0.3090 0.8452 0.1764; 0.4285 0.8466 0.4246; 0.3167 0.8429 0.6741; 0.4322 0.8409 0.9277; 0.6349 0.1453 0.1248; 0.6201 0.1443 0.3744; 0.6347 0.1461 0.6248; 0.6150 0.1447 0.8752; 0.5629 0.4133 0.1784; 0.6823 0.4104 0.4296; 0.5648 0.4120 0.6817; 0.6819 0.4117 0.9299; 0.6324 0.6472 0.1243; 0.6155 0.6467 0.3738; 0.6325 0.6453 0.6244; 0.6166 0.6472 0.8736; 0.5712 0.9077 0.1783; 0.6838 0.9097 0.4279; 0.5674 0.9098 0.6784; 0.6848 0.9109 0.9295; 0.8836 0.1061 0.1232; 0.8695 0.1030 0.3729; 0.8837 0.1058 0.6220; 0.8603 0.1138 0.8683; 0.8138 0.3364 0.1839; 0.9349 0.3376 0.4290; 0.8167 0.3425 0.6763; 0.9324 0.3419 0.9304; 0.8753 0.5972 0.1262; 0.8640 0.6008 0.3758; 0.8827 0.6072 0.6252; 0.8661 0.6049 0.8748; 0.8362 0.8458 0.1760; 0.9317 0.8388 0.4274; 0.8167 0.8417 0.6775; 0.9310 0.8359 0.9247"}}, "notes_on_the_results": {"doubts": ["The cell that is listed as the monoclinic phase is strongly distorted, and lies 25% of the way to the polar phase.", "The cell that is listed as tetragonal is so only on average. It has distorted with the cell's own period, and only 53% of the Hf and Zr that could have eight bonds keep them. An undistorted tetragonal phase would lie higher."]}, "run_times": ["one phase's search with PET-MAD, and its r²SCAN+rVV10 relaxations in our DFT code, 5 runs (95 atoms): 650 to 1,295 s each on 4 vCPUs (AMD EPYC).", "one phase's search with PET-MAD, and its r²SCAN+rVV10 relaxations in our DFT code, 5 runs (95 atoms): 725 to 2,362 s each on 8 vCPUs (AMD EPYC).", "tighter r²SCAN+rVV10 relaxations of the phases in our DFT code, 6 runs (95 atoms): 56 to 136 s each on 8 vCPUs (AMD EPYC 9755, Intel Xeon).", "one phase's r²SCAN+rVV10 relaxations in our DFT code as a clamped film, with starts and steps from PET-MAD, 6 runs (95 atoms): 174 to 775 s each on 8 vCPUs (AMD EPYC, AMD EPYC 9755, Intel Xeon).", "r²SCAN+rVV10 single points in our DFT code, with a search for lower electronic states and Bader charges (95 atoms): 2,861 s on 8 vCPUs (AMD EPYC 9755).", "the phases, bands and saddle relaxed again in r²SCAN, in our DFT code, with steps from PET-MAD (95 atoms): 2,702 s on 8 vCPUs (AMD EPYC 9755).", "tighter r²SCAN relaxations of the phases in our DFT code (95 atoms): 322 s on 8 vCPUs (AMD EPYC 9755).", "r²SCAN single points in our DFT code, with a search for lower electronic states (95 atoms): 1,098 s on 8 vCPUs (AMD EPYC 9755).", "the phases, bands and saddle relaxed again in PBEsol, in our DFT code, with steps from PET-MAD (95 atoms): 1,952 s on 8 vCPUs (AMD EPYC 9755).", "tighter PBEsol relaxations of the phases in our DFT code (95 atoms): 272 s on 8 vCPUs (AMD EPYC 9755).", "PBEsol single points in our DFT code, with a search for lower electronic states (95 atoms): 302 s on 8 vCPUs (AMD EPYC 9755).", "the phases, bands and saddle relaxed again in LDA, in our DFT code, with steps from PET-MAD (95 atoms): 2,254 s on 8 vCPUs (AMD EPYC 9755).", "tighter LDA relaxations of the phases in our DFT code (95 atoms): 240 s on 8 vCPUs (AMD EPYC 9755).", "LDA single points in our DFT code, with a search for lower electronic states (95 atoms): 256 s on 8 vCPUs (AMD EPYC 9755).", "HSE06 single points in our DFT code, with a search for lower electronic states, 2 runs (95 atoms): 67 to 92 s each on one H100.", "r²SCAN+rVV10 single points in our DFT code, with a search for lower electronic states (95 atoms): 212 s on 8 vCPUs (AMD EPYC 9755)."]}